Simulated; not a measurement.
{"formula": "Ca3SeS2", "space_group": "P-3m1", "property": "point defect", "of": {"defect": "interstitial Se"}, "method": {"name": "DD-RSH-CAM supercell at one k-point, with the atoms held where r²SCAN left them after a search in PBEsol, and corrected for its size", "program": "VASP 6.6.1, with our DFT code for the band gap and the permittivities, and pydefect 0.10.1 for the correction"}, "notes": ["Charges from +2 to −2 were calculated, in a supercell of 54 atoms whose images lie 12.2 Å apart. There, at one mean-value k-point, away from Γ, VASP relaxed 22 defect structures with PBEsol, and then, with r²SCAN, the best at each charge that the defect held. A relaxation stops, often at its first step in the second functional, once it is predicted to gain under 4 meV more in the first or 8 meV in the second, and that gain is counted. One that runs out of steps may have up to 50 meV left. The size correction (after Kumagai and Oba) uses a static permittivity of 10.9 to 11.0 by axis.", "Each charge's spin was chosen at a k-point that splits degenerate levels, and in PBEsol unless another came close there, so a higher one may be the true one. Only its likeliest places were calculated, so a lower one may have been missed. Only the nearest neighbours are listed, so longer bonds may be left out.", "The remaining notes are on the crystal's structure and ground state.", "The gap in r²SCAN is typically 20 to 30% too narrow, by our tests."], "caution": "Some of these results are doubtful; see the notes after them.", "values": {"host_band_gap_eV": 3.84, "stable_charges": [2, 1, 0], "transition_levels": [{"charges": "+2/+1", "above_valence_band_eV": 0.67, "below_conduction_band_eV": 3.17}, {"charges": "+1/0", "above_valence_band_eV": 0.75, "below_conduction_band_eV": 3.09}]}, "structure": {"cell": {"a": 4.083, "c": 10.008}, "sites": [["Ca", "1a", 0, 0, 0], ["Ca", "2d", "1/3", "2/3", 0.3255], ["Se", "1b", 0, 0, 0.5], ["S", "2d", "1/3", "2/3", 0.8372]], "relaxed_in": "r²SCAN", "starting_structure": "a calculated one from the Open Quantum Materials Database"}, "ground_state": {"method": "r²SCAN", "program": "our DFT code", "energy_above_hull_meV_per_atom": 7, "magnetic_order": "none"}, "notes_on_the_results": {"notes": ["VASP then ran DD-RSH-CAM on five of the defect's structures and on the perfect cell, with the atoms held. Those are the states that were stable in r²SCAN or might become so, and the hybrid hasn't tested any other charge. The valence-band top is the perfect cell's highest level, moved by r²SCAN's step from its k-point to the true top, and the gap of 3.8 eV is DD-RSH-CAM's by our DFT code. DD-RSH-CAM's share of exact exchange falls from 100% at short range to 21% at long range, which is the inverse of the crystal's electronic permittivity, and is half way between at 0.4 Å.", "As the Fermi level rises through the gap, the defect's charge goes from +2 to +1, then 0. (+2/+1) lies 0.67 eV above the valence-band top and 3.17 eV below the conduction-band bottom. (+1/0) lies 0.75 eV above the valence-band top and 3.09 eV below the conduction-band bottom. No negative state was found to be stable in the gap (though the crossing (0/−2) lies only 0.02 eV inside the conduction band).", "Counting from the valence-band top, the study from r²SCAN's energies, in HSE06's gap of 3.1 eV, has (+2/+1) at 0.29 eV; (+1/0) at 0.52 eV. That puts (+2/+1) 2.82 eV and (+1/0) 2.59 eV below HSE06's conduction-band bottom.", "At a charge of 0, it has 1 S at 2.21 Å and 2 Ca at 2.66 Å, and one S atom has moved 1.1 Å away from it. At a charge of +1, with one unpaired electron and 53% of the atoms' spin on one Se, it has 2 Se at 2.51 to 2.54 Å and 2 Ca at 2.65 Å. At a charge of +2, it has 3 Se at 2.51 to 2.53 Å and 2 Ca at 2.65 to 2.96 Å, and one Ca atom has moved 0.8 Å away from it.", "The charge +1 is stable by only 0.04 eV, which is within this method's error, so it may not be stable at all."], "on_the_method": {"known_error": "This sort of defect wasn't checked systematically, but donors' levels deeper than 0.1 eV were 0.4 eV from measured ones on average, and anion vacancies' 0.2 eV."}}, "run_times": {"this_property": ["Our DFT code, r²SCAN DFPT permittivity and Born charges with their ground state (6 atoms, 72 k-points, further k-points of its own for the field's response): 34 s on 4 vCPUs (AMD EPYC).", "Our DFT code, RPA@r²SCAN dielectric matrix at one q-point with its ground state (6 atoms, 4 k-points, 1,297 empty bands, 150 eV screening cutoff): 10 s on 16 vCPUs (AMD EPYC).", "Our DFT code, DD-RSH-CAM single point (6 atoms, 72 k-points): 19 s on 16 vCPUs (AMD EPYC).", "Our DFT code, r²SCAN single point (6 atoms, 72 k-points): 5 s on 4 vCPUs (Intel Xeon).", "Our DFT code, HSE06 single point (6 atoms, 72 k-points): 17 s on 16 vCPUs (AMD EPYC).", "Our DFT code, r²SCAN single point with band energies (6 atoms, 144 k-points, bands at 4 k-points): 5 s on 4 vCPUs (Intel Xeon).", "Our DFT code, r²SCAN DFPT Γ-point phonons, permittivity and Born charges with their ground state (6 atoms, 72 k-points, further k-points of its own for the field's response): 41 s on 4 vCPUs (Intel Xeon).", "pydefect, finite-size charge corrections, 22 runs: 2 to 3 s each on 4 vCPUs, summing to 50 s.", "Its runs, timed or not, include those on the perfect crystal, and the semilocal search for the defect's structures."]}}